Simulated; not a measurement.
{"formula": "Fe3Ni", "space_group": "I4/mmm", "property": "optical response and colour of a metal", "method": {"name": "r²SCAN", "program": "dft", "known_error": "In our tests on 21 metals, its reflectance near 633 nm missed the measured one by 4 percentage points in the median, but by 19 to 28 in copper, TiN and AuAl₂, and in an earlier test by 38 in VN."}, "notes": ["The spectrum is that of independent particles, without local fields or spin–orbit coupling. The free electrons' damping isn't calculated, but taken as 0.1 eV. The transitions between bands are smeared by 0.1 eV, and their lifetimes, which would smooth peaks and dips, are left out.", "A reflectance is a flat surface's at normal incidence, and the colour is that of its mirror reflection in daylight. They and ε are means over polarisations. The film is free-standing and has that mean ε, and the sunlight is AM1.5G. The sphere is far smaller than the wavelength, and a value for a range is a mean over photon energy. The dip is the lowest clear local minimum from 390 to 750 nm, and its place is only rough.", "These are the figures of the magnetic order that is given, and can change much with that order. The plasma energy and colour can be far off if the moments are false.", "The lowest plasmon is taken as the first energy at which ε₁ rises through zero with an ε₂ under 2, or under 5 if that zero is sharp. The strongest peak of energy loss can lie far higher. Over 8 eV ε₁ often grazes zero, so the plasmon can be many eV wide, and another zero could have counted. Its energy hasn't been tested against measurement.", "The remaining notes are on the crystal's structure and ground state.", "r²SCAN puts the magnetic metals Cr, Fe and Co too low in energy beside many of their compounds, so one that has been made can seem unstable, most of all where that element is among its competing phases.", "r²SCAN can give a metal moments that are too large, or that the real one lacks, and can choose the wrong order."], "values": {"unscreened_plasma_energy_of_free_electrons_eV": 6.55, "least_unscreened_plasma_energy_over_polarisations_eV": 6.5, "polarisation_of_plasmon_and_onset": "none, as they are those of the mean ε", "lowest_plasmon_eV": 12.02, "interband_onset_eV": null, "reflectance_percent": {"450 nm": 55, "550 nm": 58, "633 nm": 59, "650 nm": 60}, "permittivity_at_633_nm": {"ε1": -5.9, "ε2": 20}, "dip_in_reflectance": {"wavelength_nm": 390, "reflectance_percent": 50}, "interband_ε2": {"0.5 eV": 43, "0.75 eV": 28, "1 eV": 22, "1.25 eV": 21, "1.5 eV": 20, "2 eV": 19, "3 eV": 13, "5 eV": 6.0}, "plasmonic_quality_−ε1/ε2_at_633_nm": 0.3, "colour_CIELAB": {"L*": 81, "a*": -1, "b*": 3, "C*": 3}, "sunlight_absorbed_by_an_opaque_piece_percent": 34, "daylight_through_a_10_nm_film_percent": 23, "width_of_hyperbolic_range_eV": 0.0, "absorption_of_a_small_sphere_in_water_um2_per_um3": {"400 to 700 nm": 16, "700 to 1350 nm": 5.2}, "mean_interband_ε2_from_800_to_2500_nm": 25}, "structure": {"cell": {"a": 3.468, "c": 15.526}, "sites": [["Fe", "4c", 0, 0.5, 0], ["Fe", "4d", 0, 0.5, 0.25], ["Fe", "4e", 0, 0, 0.1249], ["Ni", "4e", 0, 0, 0.3752]], "relaxed_in": "r²SCAN", "starting_structure": "a calculated one from the Alexandria database"}, "ground_state": {"method": "r²SCAN", "program": "dft", "energy_above_hull_meV_per_atom": 74, "magnetic_order": "ferromagnetic"}, "notes_on_the_results": {"notes": ["The free electrons' plasma energy is 6.55 eV (6.6 across c and 6.5 along c). With the transitions between bands, the lowest plasmon lies at 12.02 eV, where the mean ε₁ rises through zero and ε₂, with the free electrons' part, is 1.8.", "The mean ε₂ of the transitions between bands is already over 1 at 0.3 eV, the lowest energy that is looked at, so no onset is given. A clear window, in which it stays under 1 just above the plasmon, is looked for only where the plasmon lies under 5 eV.", "At 633 nm, depending on the polarisation, it reflects 63% across c and 53% along c, a contrast of 9 points by the unrounded values.", "The absorption of a small sphere of it in water has no strong, clear peak between 0.5 and 5 eV, but rises to 89 μm² per μm³ by 5 eV. The sphere's plasmon needs ε₁ near −3.5 and a small ε₂.", "From 6.90 eV to 7.44 eV, ε₁ is negative for one polarisation and positive for another. But to count as hyperbolic it has to be larger in size than ε₂ in both, and no such range is 0.05 eV wide. Within that stretch it comes nearest at 7.24 eV, where ε is −0.63 + 4.0i across c and 0.74 + 4.0i along c.", "The remaining notes are on the crystal's structure and ground state.", "Another structure of this formula, one built by analogy with a form of Fe₃Co, in space group P4/mmm, lies 50 meV per atom below the crystal."]}, "run_times": {"this_property": ["r²SCAN single point with independent-particle optics (8 atoms, 1,125 k-points, 148 bands, k·p interpolation between the k-points, spin-polarised): 6.0 min on 4 vCPUs (Intel Xeon)."]}}